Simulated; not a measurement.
{"formula": "B2AsP", "space_group": "P-4m2", "property": "point defect", "of": {"defect": "P on B's site"}, "method": {"name": "r²SCAN supercell at one k-point, searched from several starting structures in PBEsol, corrected for its size, and set against HSE06's band edges", "program": "VASP 6.6.1, with our DFT code for the band edges and the permittivity, and pydefect 0.10.1 for the correction"}, "notes": ["Charges from +2 to −2 were calculated, in a supercell of 68 atoms whose images lie 9.9 Å apart. There, at one mean-value k-point, away from Γ, VASP relaxed 19 defect structures with PBEsol, and then, with r²SCAN, the best at each charge that the defect held. A relaxation stops, often at its first step in the second functional, once it is predicted to gain under 4 meV more in the first or 8 meV in the second, and that gain is counted. One that runs out of steps may have up to 50 meV left. The size correction (after Kumagai and Oba) uses a static permittivity of 9.1 to 9.2 by axis.", "The remaining notes are on the crystal's structure and ground state.", "The gap in r²SCAN is typically 20 to 30% too narrow, by our tests."], "caution": "Some of these results are doubtful; see the notes after them.", "values": {"host_band_gap_eV": 1.8, "stable_charges": [2, 1, 0], "transition_levels": [{"charges": "+2/+1", "above_valence_band_eV": 0.96, "below_conduction_band_eV": 0.85}, {"charges": "+1/0", "above_valence_band_eV": 1.52, "below_conduction_band_eV": 0.28}], "formation_energy_with_fermi_level_at_valence_band_top_eV": {"+2": 2.05, "+1": 3.0, "0": 4.53, "-1": 6.83}, "formation_energy_with_fermi_level_in_mid_gap_eV": 3.85, "growth_for_these_energies": {"favours_the_defect": "most", "chemical_potentials_from_elements_at_0_K_eV": {"P": -0.71, "B": -0.26}, "in_equilibrium_with": ["the phases into which the crystal would decompose, in its place", "solid BP from the Materials Project", "solid B₆P from the Materials Project"]}, "unpaired_electrons": {"+2": 0, "+1": 1, "0": 0}, "capture_of_a_carrier": {"charge_before": 1, "captures": "hole", "zero_phonon_line_eV": 0.96, "relaxation_energy_eV": 0.21, "mean_phonon_energy_meV": 44, "huang_rhys_factor": 4.7, "classical_barrier_to_nonradiative_capture_eV": 0.67, "emission_peak_if_radiative_eV": 0.75, "emission_width_at_300_K_eV": 0.27}}, "structure": {"cell": {"a": 3.293, "c": 4.661}, "sites": [["B", "2g", 0, 0.5, 0.2624], ["As", "1a", 0, 0, 0], ["P", "1c", 0.5, 0.5, 0.5]], "relaxed_in": "r²SCAN", "starting_structure": "a calculated one from the Alexandria database"}, "ground_state": {"method": "r²SCAN", "program": "our DFT code", "energy_above_hull_meV_per_atom": 29, "magnetic_order": "none"}, "notes_on_the_results": {"notes": ["Aligned by the mean electrostatic potential, HSE06's valence-band top lies 0.34 eV below r²SCAN's, and its conduction-band bottom 0.16 eV above r²SCAN's, whose gap is 1.31 eV with the supercell's settings. Unless it is said below, a deep level stays put while those edges move, so its depth changes by that edge's shift.", "At a charge of +2, it has 2 P at 2.17 Å and 2 As at 2.24 Å, where B had 2 P at 1.98 Å and 2 As at 2.05 Å. At a charge of +1, with one unpaired electron and 65% of the atoms' spin on three P, it has 2 P at 2.22 Å and 2 As at 2.25 Å, where B had 2 P at 1.98 Å and 2 As at 2.05 Å. At a charge of 0, it has 2 As at 2.27 Å and 2 P at 2.26 Å, where B had 2 P at 1.98 Å and 2 As at 2.05 Å.", "These energies put the crystal 29 meV per atom above its competing phases of other formulas, which is within the functional's error, so it is taken as level with them, which narrows the chemical potentials' range or fixes them.", "At a charge of +1 the defect can capture a hole from the valence-band top, which frees 0.96 eV. The atoms then move, by 1.4 amu^½ Å in mass-weighted distance, and give 0.21 eV to phonons, so the emission peaks at 0.75 eV. By the forces that set off that motion, the phonons' mean energy is 44 meV, and so the Huang–Rhys factor is 4.7. That makes the band 0.23 eV wide at half its height in the cold, and 0.27 eV at 300 K. The two states' parabolas cross 0.67 eV up, which is the classical barrier to capture without light. Any error in HSE06's gap passes into these energies. Stiff modes rule the phonons' mean energy, so the Huang–Rhys factor is a lower bound. In our tests in GaN, this method's emission peaks were 0.15 to 0.9 eV too low.", "These numbers aren't settled, and are only for information. With the Fermi level at the valence-band top, the formation energy came out at 9.56 eV at a charge of −2.", "At a charge of −1, where it isn't stable, the last carriers may be the band's own, which only so small a cell holds near the defect. Only the nearest neighbours are listed, so longer bonds may be left out."], "on_the_method": {"known_error": "This sort of defect wasn't checked systematically, but donors' levels deeper than 0.1 eV were 0.4 eV from measured ones on average, and anion vacancies' 0.6 eV; formation energies were 0.5 eV off for Schottky and Frenkel pairs, nearly all in halides, and a like calculation of neutral oxygen vacancies was 0.8 eV off."}}, "run_times": {"this_property": ["Our DFT code, r²SCAN single point (4 atoms, 245 k-points): 5 s on 4 vCPUs (Intel Xeon).", "Our DFT code, HSE06 single point with band energies (4 atoms, 256 k-points, bands at 3 k-points): 16 s on 16 vCPUs (Intel Xeon).", "Our DFT code, r²SCAN single point with band energies (4 atoms, 567 k-points, bands at 4 k-points): 7 s on 4 vCPUs (Intel Xeon).", "Our DFT code, r²SCAN DFPT Γ-point phonons, permittivity and Born charges with their ground state (4 atoms, 490 k-points, 1,690-point k-mesh for the density and further k-points of its own for the field's response): 53 s on 4 vCPUs (AMD EPYC).", "pydefect, finite-size charge corrections, 19 runs: 2 to 3 s each on 4 vCPUs (AMD EPYC), summing to 45 s.", "Its runs, timed or not, include those on the perfect crystal, and any on an element, but not those behind its hull of competing phases."]}}